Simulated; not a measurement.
{"material": "amorphous SiO₂/largely crystalline HfO₂ with an oxide layer of 75% Sn and 25% La", "family": "dipole layers between amorphous silica and largely crystalline hafnia", "design": {"dopant": "Sn", "codopant": "La", "share": 25}, "added_cations_1e14_per_cm2": {"La": 1.81, "Sn": 5.44}, "method": "Learned potentials made this structure. NEP89 quenched the two films, and PET-MAD relaxed them, and then, with every mass set to 25 u, melted the middle of the stack at 5000 K, held it at 3200 K for 4.5 ps, cooled it to 1400 K in 9 ps and then to 100 K, and relaxed it. r²SCAN at 500 eV (PAW, Γ point, dipole correction) then relaxed it for up to 12 steps, towards 0.12 eV/Å. Atoms tagged 0 stayed where the potentials put them, and those tagged 2 moved as one body. The undoped stacks' and crystalline oxides' values were calculated beforehand in the DFT code, with the same PAW files. A threshold shift is the vacuum step of a blank, which is the same stack with a layer of HfO₂, less this stack's.", "check_against_measurements": "This method missed its check: for six elements, differences between mean shifts were 0.32 V off, where 0.25 was allowed and predicting no change gives 0.44. That supports a large change's direction, and not its size. The other quantities are unchecked. No measured shift was compared for Sn.", "limits": "There is no silicon channel, gate metal or fixed charge, and the layer was put at the interface by hand. The potentials have no explicit long-range electrostatics. PET-MAD's energies favour large dipoles more than r²SCAN's do, so it probably exaggerates differences between layers. The slab's free faces can set its gap. The melt's height is fixed by an assumed volume for each oxide, which the added thickness mostly repeats.", "note": "This is one small glass. Its step scatters from glass to glass by 0.6 to 1.2 V, depending on the layer, so only the mean of many is a prediction. A state's shares are as the DFT code divides it among the atoms, and another division would give other shares.", "zero_of_the_shifts": "The blank only adds HfO₂ to HfO₂, which should shift nothing, yet its vacuum step lies 0.26 ± 0.05 V from that of the stack with no layer, for an unknown cause. So the zero of these shifts is unsure by about that much, and those from the blank were mostly more negative than the measured ones. This layer's mean shift is negative from the blank and positive from the stack with no layer, so the calculation doesn't show which way it moves a threshold.", "threshold_shift_of_all_cells_V": {"mean": -0.218, "standard_error": 0.074, "cells": 124, "mean_from_the_stack_with_no_layer": 0.048}, "r2SCAN": {"vacuum_step_hafnia_less_silica_eV": -1.867, "slab_gap_eV": 3.293, "highest_filled_state_shares": {"Si": 0.03, "O": 0.96, "Hf": 0.0, "Sn": 0.01, "La": 0.0}, "lowest_empty_state_shares": {"Si": 0.04, "O": 0.57, "Hf": 0.08, "Sn": 0.26, "La": 0.04}, "threshold_shift_V": 0.626, "largest_force_left_eV_per_angstrom": 0.062, "dopants": {"La": {"effective_coordination_number": 6.77, "oxygen_bond_angstrom": 2.527, "share_of_its_oxygens_on_Si": 0.47, "share_of_its_oxygens_on_Hf": 0.6}, "Sn": {"effective_coordination_number": 5.0, "oxygen_bond_angstrom": 2.027, "share_of_its_oxygens_on_Si": 0.57, "share_of_its_oxygens_on_Hf": 0.46}}, "Si_O_Si_bridges": 36, "oxygens_on_one_Si": 24, "O_O_bonds": 0}, "structure_from_the_learned_potentials": {"cell_angstrom": [10.5, 10.5, 29.0], "elements": "Si Si O O O O Si Si O Si Si Si O O Si O O O O O Si Si Si O Si Si O O Si Si O Si O O O O O Si Si O O O O O O O O O O O Si O Si O O O Si O O O Si O O O O O O O O Si Si O O O O O Hf Hf Hf O O O Hf O O O O O Hf O Hf O Hf O O O O Hf O O Hf O Hf Hf Hf O O Hf Hf O Hf O O O O O Hf O O O O O Hf Hf Hf O Hf O Hf O O O O O O Hf O O O O O Hf O Hf O O Sn O O O Sn O La O Sn O Sn O O O O O O O Sn La Sn", "tags": "11101110100010000010101010011111000100001110011001001010010111100110010111211111121212222121212112221222111211222212111221212112221111222222112111111111111111111111111", "positions_angstrom": [[3.73, 10.439, 10.091], [8.061, 1.177, 9.046], [1.717, 5.869, 9.603], [2.651, 1.291, 7.052], [1.196, 7.495, 11.527], [8.409, 6.297, 13.618], [4.476, 5.496, 14.629], [8.625, 1.405, 5.943], [8.175, 4.819, 19.261], [2.862, 2.906, 6.983], [1.826, 6.92, 8.335], [10.411, 3.842, 5.893], [3.162, 5.586, 13.59], [6.499, 3.457, 7.216], [7.624, 4.631, 7.26], [4.256, 3.054, 6.061], [7.015, 5.874, 6.436], [8.949, 10.359, 5.52], [5.818, 5.492, 13.703], [7.37, 8.236, 5.394], [6.643, 8.971, 13.935], [3.783, 0.12, 7.09], [2.772, 2.874, 9.92], [3.461, 9.398, 6.059], [6.978, 6.296, 12.855], [7.291, 8.768, 8.601], [8.755, 1.414, 7.586], [0.741, 4.997, 12.103], [0.675, 6.033, 10.878], [8.062, 6.082, 10.008], [7.421, 8.234, 15.17], [2.092, 1.642, 14.253], [2.096, 7.242, 5.189], [6.136, 8.044, 7.711], [7.091, 1.838, 5.457], [3.563, 1.56, 15.124], [9.135, 4.276, 6.806], [0.604, 6.722, 5.677], [6.324, 7.329, 6.247], [3.176, 3.6, 8.441], [9.725, 8.867, 16.073], [0.548, 10.008, 11.137], [6.968, 2.3, 9.496], [7.843, 4.937, 8.824], [9.776, 2.42, 5.311], [7.594, 7.645, 9.755], [1.406, 8.36, 9.046], [1.421, 3.504, 6.476], [3.222, 7.095, 7.512], [9.661, 6.131, 10.331], [3.409, 7.758, 6.034], [8.639, 8.682, 7.642], [7.897, 1.295, 13.341], [4.869, 7.239, 5.525], [2.796, 1.237, 9.923], [10.0, 7.893, 5.412], [8.78, 8.806, 5.993], [5.067, 0.311, 10.875], [7.026, 10.352, 8.848], [9.431, 1.582, 12.876], [7.974, 5.03, 17.615], [6.803, 2.195, 12.532], [1.207, 3.024, 10.367], [5.224, 0.85, 6.865], [3.758, 9.966, 8.551], [7.211, 5.665, 11.359], [4.073, 3.285, 10.862], [0.204, 5.249, 5.056], [0.657, 6.54, 7.294], [1.446, 8.834, 10.592], [5.748, 2.313, 6.344], [9.24, 1.141, 10.112], [4.934, 8.279, 17.823], [2.813, 9.158, 15.937], [7.908, 2.541, 23.939], [7.5, 10.191, 13.287], [7.72, 1.663, 16.812], [5.913, 4.412, 19.476], [9.376, 7.03, 15.182], [8.326, 0.261, 18.179], [5.93, 6.251, 20.236], [2.658, 6.045, 23.932], [0.58, 7.888, 19.61], [10.35, 2.544, 23.881], [5.079, 9.449, 14.31], [7.91, 6.039, 23.934], [2.652, 9.544, 23.936], [10.304, 7.796, 21.925], [9.055, 7.792, 23.511], [1.058, 9.696, 20.369], [6.468, 9.54, 22.411], [4.078, 4.322, 18.609], [9.056, 0.79, 23.513], [0.681, 0.583, 18.378], [7.581, 4.287, 22.122], [2.108, 3.122, 17.425], [0.852, 7.142, 14.377], [3.802, 0.792, 23.512], [5.054, 0.791, 21.927], [7.583, 0.788, 22.125], [2.336, 0.855, 19.613], [5.054, 7.79, 21.924], [3.802, 7.793, 23.508], [3.804, 4.293, 23.513], [9.665, 0.307, 19.698], [6.246, 9.548, 20.108], [9.909, 1.492, 16.401], [1.218, 6.045, 22.405], [4.7, 8.075, 19.882], [6.31, 0.031, 16.674], [6.468, 6.039, 22.41], [7.582, 7.792, 22.123], [5.054, 4.291, 21.928], [10.305, 0.792, 21.926], [9.332, 8.694, 19.342], [10.351, 6.044, 23.878], [2.14, 4.93, 18.712], [6.363, 2.566, 20.336], [3.79, 2.085, 19.941], [2.332, 7.796, 22.117], [2.333, 0.795, 22.12], [3.689, 9.86, 19.935], [6.467, 2.538, 22.412], [4.068, 2.929, 17.03], [1.216, 9.545, 22.406], [5.946, 2.368, 17.838], [5.345, 0.962, 19.58], [10.346, 9.545, 23.881], [1.219, 2.544, 22.408], [2.657, 2.544, 23.937], [3.796, 0.835, 17.739], [8.645, 6.385, 17.001], [0.854, 5.892, 20.169], [3.067, 6.939, 19.239], [5.093, 9.54, 23.879], [9.055, 4.289, 23.509], [5.099, 2.54, 23.885], [5.101, 6.044, 23.884], [7.903, 9.541, 23.944], [2.333, 4.294, 22.122], [2.108, 5.847, 17.007], [9.841, 3.824, 19.975], [10.305, 4.29, 21.923], [0.61, 10.123, 16.538], [8.961, 2.142, 19.864], [1.295, 0.351, 14.827], [1.247, 5.112, 13.98], [0.161, 4.332, 18.241], [1.438, 3.117, 14.73], [1.316, 8.445, 17.841], [0.272, 1.475, 11.374], [1.98, 1.588, 12.659], [2.865, 8.175, 13.64], [3.019, 9.233, 10.979], [0.174, 3.319, 16.474], [6.377, 5.155, 17.624], [4.455, 10.374, 16.023], [6.398, 7.83, 12.773], [4.419, 4.205, 15.572], [8.478, 3.642, 16.908], [7.633, 1.722, 14.886], [10.297, 4.986, 15.342], [1.119, 2.556, 20.295], [4.189, 6.928, 15.389], [3.139, 7.53, 17.165], [7.454, 8.632, 17.614], [5.708, 2.176, 10.956]]}, "structure_after_r2SCAN": {"cell_angstrom": [10.5, 10.5, 29.0], "elements": "Si Si O O O O Si Si O Si Si Si O O Si O O O O O Si Si Si O Si Si O O Si Si O Si O O O O O Si Si O O O O O O O O O O O Si O Si O O O Si O O O Si O O O O O O O O Si Si O O O O O Hf Hf Hf O O O Hf O O O O O Hf O Hf O Hf O O O O Hf O O Hf O Hf Hf Hf O O Hf Hf O Hf O O O O O Hf O O O O O Hf Hf Hf O Hf O Hf O O O O O O Hf O O O O O Hf O Hf O O Sn O O O Sn O La O Sn O Sn O O O O O O O Sn La Sn", "tags": "11101110100010000010101010011111000100001110011001001010010111100110010111211111121212222121212112221222111211222212111221212112221111222222112111111111111111111111111", "positions_angstrom": [[3.706, 10.496, 10.066], [8.007, 1.202, 9.02], [1.753, 5.895, 9.603], [2.651, 1.291, 7.052], [1.132, 7.58, 11.449], [8.478, 6.521, 13.429], [4.539, 5.676, 14.457], [8.625, 1.405, 5.943], [8.165, 5.051, 18.97], [2.862, 2.906, 6.983], [1.826, 6.92, 8.335], [10.411, 3.842, 5.893], [3.263, 5.781, 13.375], [6.499, 3.457, 7.216], [7.624, 4.631, 7.26], [4.256, 3.054, 6.061], [7.015, 5.874, 6.436], [8.949, 10.359, 5.52], [5.923, 5.63, 13.623], [7.37, 8.236, 5.394], [6.667, 9.153, 13.693], [3.783, 0.12, 7.09], [2.744, 2.921, 9.904], [3.461, 9.398, 6.059], [7.022, 6.44, 12.729], [7.291, 8.768, 8.601], [8.755, 1.414, 7.586], [0.772, 5.06, 12.047], [0.669, 6.089, 10.831], [8.072, 6.098, 9.966], [7.44, 8.473, 14.952], [2.157, 1.844, 14.052], [2.096, 7.242, 5.189], [6.136, 8.044, 7.711], [7.091, 1.838, 5.457], [3.64, 1.755, 14.867], [9.135, 4.276, 6.806], [0.604, 6.722, 5.677], [6.324, 7.329, 6.247], [3.176, 3.6, 8.441], [9.753, 9.07, 15.823], [0.515, 10.109, 11.0], [6.857, 2.296, 9.386], [7.843, 4.937, 8.824], [9.776, 2.42, 5.311], [7.608, 7.662, 9.749], [1.391, 8.385, 8.978], [1.421, 3.504, 6.476], [3.222, 7.095, 7.512], [9.67, 6.151, 10.261], [3.409, 7.758, 6.034], [8.639, 8.682, 7.642], [7.923, 1.446, 13.16], [4.869, 7.239, 5.525], [2.78, 1.288, 9.863], [10.0, 7.893, 5.412], [8.78, 8.806, 5.993], [5.018, 0.376, 10.895], [7.026, 10.352, 8.848], [9.48, 1.741, 12.811], [7.974, 5.258, 17.324], [6.877, 2.404, 12.357], [1.164, 3.092, 10.267], [5.224, 0.85, 6.865], [3.758, 9.966, 8.551], [7.21, 5.691, 11.297], [4.029, 3.345, 10.859], [0.204, 5.249, 5.056], [0.657, 6.54, 7.294], [1.389, 8.902, 10.504], [5.748, 2.313, 6.344], [9.142, 1.243, 10.128], [4.939, 8.544, 17.55], [2.855, 9.348, 15.652], [7.922, 2.829, 23.637], [7.514, 10.354, 13.002], [7.721, 1.888, 16.603], [5.915, 4.683, 19.184], [9.47, 7.232, 14.964], [8.353, 0.467, 17.92], [5.944, 6.534, 19.932], [2.673, 6.334, 23.63], [0.638, 8.146, 19.34], [10.364, 2.832, 23.58], [5.122, 9.666, 14.075], [7.924, 6.328, 23.632], [2.666, 9.833, 23.634], [10.318, 8.084, 21.623], [9.069, 8.081, 23.209], [1.082, 9.976, 20.072], [6.482, 9.829, 22.109], [4.089, 4.604, 18.319], [9.07, 1.078, 23.212], [0.69, 0.843, 18.1], [7.595, 4.576, 21.82], [2.096, 3.323, 17.226], [0.961, 7.328, 14.226], [3.816, 1.08, 23.21], [5.068, 1.079, 21.625], [7.597, 1.076, 21.823], [2.367, 1.137, 19.292], [5.069, 8.078, 21.623], [3.816, 8.082, 23.206], [3.819, 4.581, 23.211], [9.687, 0.552, 19.42], [6.273, 9.803, 19.825], [9.887, 1.716, 16.156], [1.233, 6.334, 22.103], [4.699, 8.354, 19.598], [6.27, 0.274, 16.554], [6.482, 6.328, 22.108], [7.596, 8.08, 21.821], [5.068, 4.579, 21.626], [10.32, 1.08, 21.624], [9.393, 8.929, 19.04], [10.365, 6.333, 23.577], [2.148, 5.17, 18.435], [6.387, 2.833, 20.047], [3.829, 2.371, 19.579], [2.346, 8.084, 21.815], [2.348, 1.083, 21.818], [3.715, 10.142, 19.672], [6.482, 2.826, 22.11], [4.057, 3.121, 16.822], [1.23, 9.833, 22.104], [5.94, 2.633, 17.594], [5.383, 1.213, 19.294], [10.36, 9.833, 23.579], [1.233, 2.832, 22.106], [2.671, 2.833, 23.635], [3.74, 1.038, 17.456], [8.69, 6.602, 16.751], [0.869, 6.149, 19.881], [3.064, 7.2, 18.967], [5.107, 9.829, 23.577], [9.07, 4.577, 23.207], [5.113, 2.829, 23.583], [5.115, 6.333, 23.583], [7.918, 9.829, 23.642], [2.347, 4.582, 21.82], [2.13, 6.065, 16.714], [9.846, 4.093, 19.682], [10.319, 4.578, 21.621], [0.618, 10.332, 16.304], [9.002, 2.401, 19.497], [1.331, 0.602, 14.66], [1.374, 5.31, 13.87], [0.163, 4.601, 17.957], [1.528, 3.321, 14.54], [1.363, 8.696, 17.567], [0.252, 1.576, 11.28], [2.01, 1.706, 12.472], [2.974, 8.338, 13.391], [2.964, 9.295, 10.939], [0.181, 3.512, 16.239], [6.382, 5.428, 17.323], [4.474, 10.571, 15.781], [6.395, 7.958, 12.59], [4.381, 4.379, 15.363], [8.47, 3.868, 16.627], [7.583, 1.824, 14.697], [10.347, 5.178, 15.132], [1.141, 2.843, 19.998], [4.275, 7.114, 15.2], [3.172, 7.742, 16.889], [7.483, 8.837, 17.354], [5.662, 2.248, 10.895]]}, "run_times": ["melt and quench of 2 cells with the learned potential PET-MAD, 64 runs (167 atoms): 2,199 to 6,487 s each on 4 vCPUs (AMD EPYC, Intel Xeon).", "r²SCAN relaxation, 127 runs (167 atoms): 126 to 1,233 s each on 16 vCPUs (AMD EPYC, Intel Xeon).", "HSE06 single point, 4 runs (167 atoms): 661 to 1,401 s each on 16 vCPUs (AMD EPYC, Intel Xeon)."]}